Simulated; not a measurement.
{"formula": "WIr2Zn2", "space_group": "Cmmm", "property": "electric field gradients and quadrupole couplings", "method": {"name": "r²SCAN", "program": "dft", "known_error": "These runs use's own PAW data, which differ from the ground state's."}, "notes": ["The gradients are for atoms at rest. Vzz is the tensor's principal value of largest size. A coupling is the size of eQVzz/h, for the isotope's tabulated quadrupole moment Q (Stone, IAEA, INDC(NDS)-0833, 2021).", "Spin–orbit coupling is left out, which can move the gradients at and beside W and Ir. In our tests it moved some heavy elements' by next to nothing, and Bi's in Bi₂Se₃ by over half.", "We haven't compared a gradient at W with measurement, so the known error doesn't cover it."], "caution": "Some of these results are doubtful; see the notes after them.", "values": {"sites": {"W": {"Vzz_1e21_V_per_m2": 4.59, "asymmetry": 0.13}, "Ir": {"Vzz_1e21_V_per_m2": 12.9, "asymmetry": 0.3, "Vzz_axis": "along b", "isotope": "191Ir", "quadrupole_coupling_size_MHz": 255, "highest_NQR_line_MHz": 129}, "Zn": {"Vzz_1e21_V_per_m2": -1.28, "asymmetry": 0.0, "isotope": "67Zn", "quadrupole_coupling_size_MHz": 3.79, "highest_NQR_line_MHz": 1.14}}}, "structure": {"cell": {"a": 2.802, "b": 18.719, "c": 2.836}, "sites": [["W", "2a", 0, 0, 0], ["Ir", "4j", 0, 0.4028, 0.5], ["Zn", "4i", 0, 0.1903, 0]], "relaxed_in": "r²SCAN", "starting_structure": "a calculated one from the Alexandria database"}, "ground_state": {"method": "r²SCAN", "program": "dft", "energy_above_hull_meV_per_atom": 61, "magnetic_order": "none"}, "notes_on_the_results": {"notes": ["By Löwdin's projections in the DFT code, Ir's d orbitals hold 8.14 electrons, and dxy + dx²−y² − (dxz + dyz)/2 − dz² is −0.05, with z along the axis of Vzz. These counts move charge from anions to cations, so they compare only between sites with like neighbours, and to about 0.03 electron. A positive imbalance makes Vzz more positive, but uneven p orbitals, which aren't counted, often outweigh it.", "The gradient at Ir is less sure than the known error says.", "At W and Zn, a coarser mesh of k-points may change the gradient by up to a quarter, or by 0.04 × 10²¹ V/m² where it is small."]}, "run_times": {"this_property": ["r²SCAN single point with electric field gradients (5 atoms, 5,400 k-points): 83 s on 4 vCPUs (Intel Xeon).", "r²SCAN single point with electric field gradients on a coarser k-mesh as a check (5 atoms, 2,750 k-points): 74 s on 4 vCPUs (Intel Xeon).", "r²SCAN single point (5 atoms, 1,440 k-points): 26 s on 4 vCPUs (AMD EPYC).", "Together these used 12 vCPU-minutes."]}}